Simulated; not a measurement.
{"title": "Sn in place of Si, by its depth in Si(001)-2×1", "sort": "surface segregation", "process": "epitaxy on Si from the vapour, or its doping, pretreatment or contamination", "equation": "Sn (deep) + Si (shallow) → Sn (shallow) + Si (deep)", "surface": "Si(001)-2×1: rows of dimers, eight to a cell. It is clean.", "series": [{"series": "surface segregation, as the dopant changes (crystal: Si; face: (001)-2×1; cover: none)", "what_changes": "the dopant", "here": "Sn"}, {"series": "surface segregation, as the crystal changes (dopant: Sn; face: (001)-2×1; cover: none)", "what_changes": "the crystal", "here": "Si"}, {"series": "surface segregation, as the face changes (dopant: Sn; crystal: Si; cover: none)", "what_changes": "the face", "here": "(001)-2×1"}, {"series": "surface segregation, as the cover changes (dopant: Sn; crystal: Si; face: (001)-2×1)", "what_changes": "the cover", "here": "none"}, {"series": "surface segregation, as the strain changes (dopant: Sn; crystal: Si; face: (001)-2×1; cover: none)", "what_changes": "the strain", "here": "none"}, {"series": "surface segregation, as the top layers change (dopant: Sn; crystal: Si; face: (001)-2×1; cover: none)", "what_changes": "the top layers", "here": "the crystal's own"}], "method": {"slab": "The slab has 14 atomic layers, and was built at the bulk's r²SCAN+rVV10 lattice constants. Its lowest two layers are held, as is the underside's ending of H. The top's reconstruction and cover were chosen, and weren't tested against others. The dopant was relaxed from the lattice's sites. No other form, such as an interstitial, was searched for. For this record DFT relaxed all but the 64 held atoms of the slab's 256 (SnSi₂₂₃H₃₂), in a periodic cell of 15.37 by 15.37 Å at 90° (2.36 nm²) that is 32.5 Å high.", "dft": "Plane-wave PAW DFT in our DFT code, with a cutoff of 510 eV (around which the plane waves fade out), the single k-point (0.25, 0.25), Gaussian smearing of 0.02 eV and a dipole correction. Structures were converged on r²SCAN+rVV10's own forces, to 0.03 eV/Å unless a doubt says otherwise, by our optimiser, in which a learned potential only chooses the next point. Each energy is then a single point with a search for lower electronic states, magnetic ones included. The values in HSE06-D3(BJ), rev-vdW-DF2 and RPBE are such single points on r²SCAN+rVV10's structures, and not those methods' own minima or saddles. RPBE has no dispersion term, so can put a state that dispersion binds, as it does a large adsorbed molecule, far too high.", "search": "Each slab was relaxed by DFT from the built lattice, with no search for rebuilt forms, so a lower form may exist."}, "known_errors": ["This sort of step missed our check against measurements. Against 6 measured segregation enthalpies on Si(001) and Ge(001), r²SCAN+rVV10 was off by 0.29 eV on average (53% of their mean size), and too low in 4. On the same structures the error was 0.30 eV (53%) in HSE06-D3(BJ), 0.26 eV (47%) in rev-vdW-DF2, 0.28 eV (51%) in RPBE. Of 9 differences over 0.3 eV between those cases, r²SCAN+rVV10 had the right sign in 8, and was off by 0.39 eV (72%) on average. The references are all one laboratory's, from growth that may not have reached equilibrium, and no compound was checked.", "On our structures, mostly of non-metals, VASP's single points repeated 133 of r²SCAN+rVV10's barriers to 0.008 eV on average (1% of their mean size), and 159 reaction energies to 0.012 eV (1%). A finer k-mesh moved such values by under 0.01 eV on average (under 1%), and by 0.17 eV at most.", "Segregation energies can depend more on the k-mesh than that average, where the dopant gives a carrier. A dopant can also give its carrier to the surface's own states, and its energy then needn't have levelled off by the deep reference's layer.", "Energies are electronic ones, extrapolated to no smearing, with no zero-point, thermal or entropy terms and no spin–orbit coupling. They hold for this slab and coverage, and the slab's size wasn't varied for this case."], "values": [{"quantity": "segregation energy to the top atomic layer", "definition": "The neutral slab's energy with the Sn atom there, less that with it in the ninth atomic layer, so it's negative where the shallower site is favoured. There is one Sn atom to 236 Å² of the face, so neither state is the dilute bulk's.", "eV": {"r²SCAN+rVV10": -0.99, "HSE06-D3(BJ)": -0.91, "rev-vdW-DF2": -1.08, "RPBE": -1.1}, "agreement": "The slab's 3 methods with dispersion agree on the sign, and span 0.17 eV, or 17% of r²SCAN+rVV10's value. RPBE, without dispersion, has the same sign as r²SCAN+rVV10."}, {"quantity": "segregation energy to the second atomic layer", "definition": "As for the value before, at this site.", "eV": {"r²SCAN+rVV10": -0.3, "HSE06-D3(BJ)": -0.26, "rev-vdW-DF2": -0.34, "RPBE": -0.34}, "agreement": "The slab's 3 methods with dispersion agree on the sign, and span 0.08 eV, or 27% of r²SCAN+rVV10's value. RPBE, without dispersion, has the same sign as r²SCAN+rVV10."}, {"quantity": "segregation energy to the third atomic layer (between the dimer rows)", "definition": "As for the value before, at this site.", "eV": {"r²SCAN+rVV10": -0.34, "HSE06-D3(BJ)": -0.32, "rev-vdW-DF2": -0.33, "RPBE": -0.34}, "agreement": "The slab's 3 methods with dispersion agree on the sign, and span 0.02 eV, or 6% of r²SCAN+rVV10's value. RPBE, without dispersion, has the same sign as r²SCAN+rVV10."}, {"quantity": "segregation energy to the third atomic layer (under a dimer row)", "definition": "As for the value before, at this site.", "eV": {"r²SCAN+rVV10": -0.13, "HSE06-D3(BJ)": 0.02, "rev-vdW-DF2": -0.15, "RPBE": -0.15}, "agreement": "The slab's 3 methods with dispersion lie on both sides of zero, and span 0.17 eV, or 131% of r²SCAN+rVV10's value. RPBE, without dispersion, has the same sign as r²SCAN+rVV10."}, {"quantity": "segregation energy to the fourth atomic layer (between the dimer rows)", "definition": "As for the value before, at this site.", "eV": {"r²SCAN+rVV10": -0.26, "HSE06-D3(BJ)": -0.25, "rev-vdW-DF2": -0.24, "RPBE": -0.25}, "agreement": "The slab's 3 methods with dispersion agree on the sign, and span 0.02 eV, or 8% of r²SCAN+rVV10's value. RPBE, without dispersion, has the same sign as r²SCAN+rVV10."}, {"quantity": "segregation energy to the fourth atomic layer (under a dimer row)", "definition": "As for the value before, at this site.", "eV": {"r²SCAN+rVV10": 0.13, "HSE06-D3(BJ)": 0.17, "rev-vdW-DF2": 0.1, "RPBE": 0.09}, "agreement": "The slab's 3 methods with dispersion agree on the sign, and span 0.07 eV, or 54% of r²SCAN+rVV10's value. RPBE, without dispersion, has the same sign as r²SCAN+rVV10."}, {"quantity": "segregation energy to the sixth atomic layer", "definition": "As for the value before, at this site.", "eV": {"r²SCAN+rVV10": -0.02, "HSE06-D3(BJ)": -0.02, "rev-vdW-DF2": -0.02, "RPBE": -0.02}, "agreement": "The slab's 3 methods with dispersion agree on the sign, and span 0.00 eV."}], "notes": ["HSE06-D3(BJ)'s values are less sure, since the program warned of the state “Sn in the top atomic layer”, the state “Sn in the second atomic layer”, the state “Sn in the third atomic layer (between the dimer rows)”, the state “Sn in the third atomic layer (under a dimer row)”, the state “Sn in the fourth atomic layer (between the dimer rows)”, the state “Sn in the fourth atomic layer (under a dimer row)”, the state “Sn in the sixth atomic layer” and the state “Sn in the ninth atomic layer” (dispersion reference change)."], "states": {"about": "All of these are r²SCAN+rVV10's, unless a key names another method. An atom's number is its place in the cell, and a bonded neighbour is any atom within about 1.3 times the sum of the covalent radii, which at a saddle can be a mere contact. Bader's charges are left out where their basins were doubtful, and on a slab with covalent bonds between like atoms, where their signs can mislead. Löwdin's are on another scale, and are too positive by the electrons that their orbitals miss, as their mean shows. A slab's gap and edges are those of the whole thin slab at its k-points, surface states and underside included, so they aren't the material's own. Those points omit Γ, so they can overstate even the slab's gap, and serve only to compare states. The dipole is the whole cell's, and is positive where its positive end is on top.", "each": [{"state": "Sn in the top atomic layer", "formula": "SnSi₂₂₃H₃₂", "forms_relaxed_by_dft": 2, "bonded_neighbours_Å": {"Sn11": "Si12 2.68, Si27 2.68, Si23 2.68"}, "loewdin_charges_e": {"Sn11": 0.04, "mean of all atoms": 0.04}, "gap_eV": {"r²SCAN+rVV10": 0.55, "HSE06-D3(BJ)": 0.93}, "band_edges_from_the_vacuum_eV": {"r²SCAN+rVV10": {"highest_filled": -5.25, "lowest_empty": -4.7}, "HSE06-D3(BJ)": {"highest_filled": -5.41, "lowest_empty": -4.48}}, "dipole_e_Å": -0.26, "positions_Å": "Sn11 8.21 7.69 25.20; Si12 10.67 7.69 24.15; Si23 7.76 5.82 23.32; Si27 7.76 9.55 23.32"}, {"state": "Sn in the second atomic layer", "formula": "SnSi₂₂₃H₃₂", "forms_relaxed_by_dft": 4, "bonded_neighbours_Å": {"Sn23": "Si11 2.53, Si38 2.58, Si7 2.59, Si39 2.65"}, "loewdin_charges_e": {"Sn23": 0.19, "mean of all atoms": 0.04}, "gap_eV": {"r²SCAN+rVV10": 0.57, "HSE06-D3(BJ)": 0.96}, "band_edges_from_the_vacuum_eV": {"r²SCAN+rVV10": {"highest_filled": -5.3, "lowest_empty": -4.73}, "HSE06-D3(BJ)": {"highest_filled": -5.47, "lowest_empty": -4.51}}, "dipole_e_Å": -0.31, "positions_Å": "Si7 8.42 3.56 25.00; Si11 8.77 7.77 24.19; Sn23 7.68 5.58 23.55; Si38 5.61 5.76 22.02; Si39 9.65 5.79 21.80"}, {"state": "Sn in the third atomic layer (between the dimer rows)", "formula": "SnSi₂₂₃H₃₂", "forms_relaxed_by_dft": 2, "bonded_neighbours_Å": {"Sn38": "Si22 2.56, Si23 2.56, Si54 2.57, Si58 2.57"}, "loewdin_charges_e": {"Sn38": 0.18, "mean of all atoms": 0.04}, "gap_eV": {"r²SCAN+rVV10": 0.56, "HSE06-D3(BJ)": 0.95}, "band_edges_from_the_vacuum_eV": {"r²SCAN+rVV10": {"highest_filled": -5.29, "lowest_empty": -4.73}, "HSE06-D3(BJ)": {"highest_filled": -5.46, "lowest_empty": -4.52}}, "dipole_e_Å": -0.3, "positions_Å": "Si22 3.57 5.91 23.49; Si23 7.96 5.62 23.50; Sn38 5.77 5.77 22.18; Si54 5.73 3.73 20.61; Si58 5.80 7.80 20.61"}, {"state": "Sn in the third atomic layer (under a dimer row)", "formula": "SnSi₂₂₃H₃₂", "forms_relaxed_by_dft": 2, "bonded_neighbours_Å": {"Sn39": "Si59 2.55, Si55 2.55, Si23 2.65, Si24 2.65, Si8 3.06, Si11 3.06"}, "loewdin_charges_e": {"Sn39": 0.25, "mean of all atoms": 0.04}, "gap_eV": {"r²SCAN+rVV10": 0.51, "HSE06-D3(BJ)": 0.86}, "band_edges_from_the_vacuum_eV": {"r²SCAN+rVV10": {"highest_filled": -5.25, "lowest_empty": -4.74}, "HSE06-D3(BJ)": {"highest_filled": -5.39, "lowest_empty": -4.53}}, "dipole_e_Å": -0.36, "positions_Å": "Si8 10.58 3.92 24.11; Si11 8.63 7.61 24.12; Si23 7.60 5.63 23.61; Si24 11.62 5.91 23.61; Sn39 9.61 5.77 21.88; Si55 9.55 3.71 20.37; Si59 9.67 7.82 20.37"}, {"state": "Sn in the fourth atomic layer (between the dimer rows)", "formula": "SnSi₂₂₃H₃₂", "forms_relaxed_by_dft": 2, "bonded_neighbours_Å": {"Sn58": "Si75 2.55, Si42 2.56, Si38 2.56, Si74 2.56"}, "loewdin_charges_e": {"Sn58": 0.18, "mean of all atoms": 0.04}, "gap_eV": {"r²SCAN+rVV10": 0.55, "HSE06-D3(BJ)": 0.93}, "band_edges_from_the_vacuum_eV": {"r²SCAN+rVV10": {"highest_filled": -5.29, "lowest_empty": -4.74}, "HSE06-D3(BJ)": {"highest_filled": -5.46, "lowest_empty": -4.53}}, "dipole_e_Å": -0.3, "positions_Å": "Si38 5.77 5.62 22.23; Si42 5.77 9.76 22.23; Sn58 5.81 7.69 20.72; Si74 3.81 7.69 19.11; Si75 7.78 7.69 19.11"}, {"state": "Sn in the fourth atomic layer (under a dimer row)", "formula": "SnSi₂₂₃H₃₂", "forms_relaxed_by_dft": 2, "bonded_neighbours_Å": {"Sn59": "Si76 2.50, Si75 2.53, Si43 2.54, Si39 2.54"}, "loewdin_charges_e": {"Sn59": 0.15, "mean of all atoms": 0.04}, "gap_eV": {"r²SCAN+rVV10": 0.53, "HSE06-D3(BJ)": 0.9}, "band_edges_from_the_vacuum_eV": {"r²SCAN+rVV10": {"highest_filled": -5.29, "lowest_empty": -4.76}, "HSE06-D3(BJ)": {"highest_filled": -5.45, "lowest_empty": -4.55}}, "dipole_e_Å": -0.34, "positions_Å": "Si39 9.61 5.60 21.93; Si43 9.61 9.77 21.93; Sn59 9.69 7.69 20.47; Si75 7.53 7.69 19.15; Si76 11.78 7.69 19.11"}, {"state": "Sn in the sixth atomic layer", "formula": "SnSi₂₂₃H₃₂", "forms_relaxed_by_dft": 2, "bonded_neighbours_Å": {"Sn87": "Si102 2.52, Si71 2.53, Si75 2.53, Si103 2.54"}, "loewdin_charges_e": {"Sn87": 0.17, "mean of all atoms": 0.04}, "gap_eV": {"r²SCAN+rVV10": 0.54, "HSE06-D3(BJ)": 0.92}, "band_edges_from_the_vacuum_eV": {"r²SCAN+rVV10": {"highest_filled": -5.29, "lowest_empty": -4.76}, "HSE06-D3(BJ)": {"highest_filled": -5.46, "lowest_empty": -4.54}}, "dipole_e_Å": -0.32, "positions_Å": "Si71 7.60 3.70 19.32; Si75 7.66 7.83 19.33; Sn87 7.65 5.77 17.86; Si102 5.63 5.77 16.35; Si103 9.75 5.77 16.43"}, {"state": "Sn in the ninth atomic layer", "formula": "SnSi₂₂₃H₃₂", "forms_relaxed_by_dft": 2, "bonded_neighbours_Å": {"Sn139": "Si122 2.52, Si151 2.53, Si155 2.53, Si123 2.53"}, "loewdin_charges_e": {"Sn139": 0.17, "mean of all atoms": 0.04}, "gap_eV": {"r²SCAN+rVV10": 0.54, "HSE06-D3(BJ)": 0.92}, "band_edges_from_the_vacuum_eV": {"r²SCAN+rVV10": {"highest_filled": -5.29, "lowest_empty": -4.76}, "HSE06-D3(BJ)": {"highest_filled": -5.46, "lowest_empty": -4.54}}, "dipole_e_Å": -0.31, "positions_Å": "Si122 5.62 7.69 15.21; Si123 9.75 7.69 15.27; Sn139 7.70 7.69 13.79; Si151 7.70 5.63 12.32; Si155 7.70 9.74 12.32"}]}, "run_times": ["r²SCAN+rVV10 relaxation in our DFT code, with the learned potential PET-MAD choosing the steps, 18 runs (256 atoms): 112 to 287 s each on 16 vCPUs (AMD EPYC, Intel Xeon).", "r²SCAN+rVV10 single point in our DFT code, with a search for lower electronic states, 18 runs (256 atoms): 334 to 1,162 s each on 16 vCPUs (AMD EPYC, Intel Xeon).", "rev-vdW-DF2 single point in our DFT code, with a search for lower electronic states, 8 runs (256 atoms): 118 to 221 s each on 16 vCPUs (AMD EPYC).", "RPBE single point in our DFT code, with a search for lower electronic states, 8 runs (256 atoms): 108 to 197 s each on 16 vCPUs (AMD EPYC).", "HSE06-D3(BJ) single point in our DFT code, with a search for lower electronic states, 8 runs (256 atoms): 29 to 33 s each on one H200."]}